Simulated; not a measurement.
{"series": "Adsorption of NH3 on β-Ga₂O₃(010), beyond DFT", "what_changes": "how the surface is ended", "about": "These values are gathered from the members' own records, and the series may have further members that aren't given here. A pair of members is compared in the methods that have both. The methods disagree on it if two put it in opposite orders, each by more than any stated margin, and it's otherwise too close to tell if one is within that margin. Signs are counted likewise. A percentage is null where the mean size is within the margin. Agreement between methods doesn't show that they're right.", "quantities": [{"quantity": "adsorption energy, in eV", "methods_and_checks": ["Plane-wave PAW DFT, with one adsorbate in a periodic slab's cell. A learned potential proposed the poses, r²SCAN+rVV10 relaxed the best, and the other functionals took its lowest structure, which they relaxed again on metals and left as it was elsewhere, so another form may be lower in them. Each value is for the lowest structure found in which the adsorbate stays whole, counted from the clean slab and the free adsorbate, and is negative for binding. A member that reacted in every start, or in effect in its lowest structure, is missing. Reactions weren't searched for and no barrier was calculated, so a member with no remark on a lower product may be only metastable too. Members can also differ in their cell, as each one's coverage shows, and unlike surfaces in their slab's thickness and in how fully they're ended. The methods beyond DFT are single points on r²SCAN+rVV10's structures. The RPA takes the whole slab and PBEsol's orbitals, and rSE adds renormalised single excitations. A CCSD(T)-corrected value is RPA+rSE's on the slab, or failing that r²SCAN+rVV10's, plus CCSD(T)'s difference from it on a capped cluster."], "members": [{"member": "bare β-Ga₂O₃(010)", "note": "0.7 per nm²; N bonded to the surface's Ga at 2.00 Å, hydrogen-bonded; counted from a metastable form of the clean slab; in RPA+rSE its class passed our check against measurements", "RPA+rSE": -1.9, "RPA": -1.84, "r²SCAN+rVV10": -2.01, "rev-vdW-DF2": -1.82, "RPBE-D3": -1.67, "HSE06-D3": -1.96, "ωB97M-V": -1.96}, {"member": "fluorinated β-Ga₂O₃(010), with 2.9 terminal F and 8.7 bridging F per nm²", "note": "0.7 per nm²; N bonded to the surface's Ga at 1.97 Å, hydrogen-bonded, with 1 Ga–F bond of the slab opened; counted from a metastable form of the clean slab; in r²SCAN+rVV10 its class is unchecked against measurements; in RPA+rSE its class is unchecked against measurements", "RPA+rSE": -2.06, "RPA": -2.08, "r²SCAN+rVV10": -2.2, "rev-vdW-DF2": -1.99, "RPBE-D3": -1.8, "HSE06-D3": -2.16, "ωB97M-V": -2.12}, {"member": "hydroxylated β-Ga₂O₃(010), with 5.8 terminal OH and 5.8 bridging OH per nm²", "note": "0.7 per nm²; N bonded to the surface's Ga at 2.10 Å, hydrogen-bonded; counted from a metastable form of the clean slab; in r²SCAN+rVV10 its class is unchecked against measurements; in RPA+rSE its class is unchecked against measurements", "RPA+rSE": -1.17, "RPA": -1.01, "r²SCAN+rVV10": -1.2, "rev-vdW-DF2": -1.04, "RPBE-D3": -1.03, "HSE06-D3": -1.09, "ωB97M-V": -1.14}], "agreement": {"margin": 0.05, "all methods": {"on_each_member's_sign": {"agree": 3, "disagree": 0}, "on_each_pair's_order": {"agree": 3, "disagree": 0}}, "RPA against RPA+rSE": {"on_each_member's_sign": {"agree": 3, "disagree": 0}, "on_each_pair's_order": {"agree": 3, "disagree": 0}, "mean_difference": 0.0667, "mean_absolute_difference_as_percent_of_the_mean_size": 4.7, "mean_absolute_difference_in_changes_between_members_as_percent_of_their_mean_size": 20.2}, "r²SCAN+rVV10 against RPA+rSE": {"on_each_member's_sign": {"agree": 3, "disagree": 0}, "on_each_pair's_order": {"agree": 3, "disagree": 0}, "mean_difference": -0.0933, "mean_absolute_difference_as_percent_of_the_mean_size": 5.5, "mean_absolute_difference_in_changes_between_members_as_percent_of_their_mean_size": 12.4}, "rev-vdW-DF2 against RPA+rSE": {"on_each_member's_sign": {"agree": 3, "disagree": 0}, "on_each_pair's_order": {"agree": 3, "disagree": 0}, "mean_difference": 0.0933, "mean_absolute_difference_as_percent_of_the_mean_size": 5.5, "mean_absolute_difference_in_changes_between_members_as_percent_of_their_mean_size": 6.7}, "RPBE-D3 against RPA+rSE": {"on_each_member's_sign": {"agree": 3, "disagree": 0}, "on_each_pair's_order": {"agree": 3, "disagree": 0}, "mean_difference": 0.21, "mean_absolute_difference_as_percent_of_the_mean_size": 12.3, "mean_absolute_difference_in_changes_between_members_as_percent_of_their_mean_size": 13.5}, "HSE06-D3 against RPA+rSE": {"on_each_member's_sign": {"agree": 3, "disagree": 0}, "on_each_pair's_order": {"agree": 3, "disagree": 0}, "mean_difference": -0.0267, "mean_absolute_difference_as_percent_of_the_mean_size": 4.7, "mean_absolute_difference_in_changes_between_members_as_percent_of_their_mean_size": 20.2}, "ωB97M-V against RPA+rSE": {"on_each_member's_sign": {"agree": 3, "disagree": 0}, "on_each_pair's_order": {"agree": 3, "disagree": 0}, "mean_difference": -0.03, "mean_absolute_difference_as_percent_of_the_mean_size": 2.9, "mean_absolute_difference_in_changes_between_members_as_percent_of_their_mean_size": 10.1}}}]}